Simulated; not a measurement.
{"formula": "Ni5Ir4", "space_group": "I4/mmm", "property": "magnetic ground state among collinear orders", "method": {"name": "r²SCAN", "program": "dft", "known_error": "On metals of V to Ni other than oxides and halides in our tests, it told rightly whether a magnet has a net moment or is an antiferromagnet in 82 of 96, made strong magnets' net moments 14% too large on average, and gave moments to 13 of 22 that have no magnetic order. Its competing phases and elements may have used any of our builds. Put on one zero, their energies agreed within 0.13 meV per atom in nine of ten, but about one magnetic run in fifty ended in another state."}, "notes": ["The moments are spins alone, and a site's is that within a sphere whose radius is about 0.4 of its atom's shortest bond.", "A label such as Ni1 counts that element's sites, in the structure's order.", "The values with spin–orbit coupling rest on a further run, with no atom moved and the spins started along c. All the others leave it out.", "Moments that are too large can reverse the polarisation's sign, as they do in iron.", "In our tests r²SCAN made most magnetic metals' net moments too large, a few by over half. A weak moment can be several times too large, and even a large one may not be real."], "caution": "Some of these results are doubtful; see the notes after them.", "values": {"magnetic_order": "ferromagnetic", "kind_of_order_is_decided_in_this_method": true, "net_moment_μB_per_formula_unit": 5.02, "magnetisation_T": 0.53, "site_moments_μB": {"Ni1": 0.86, "Ni2": 0.7, "Ir": 0.38}, "spin_polarisation_at_fermi_level_percent": -33, "with_spin_orbit": {"sizes_of_spin_moments_μB": {"Ni": {"from": 0.65, "to": 0.82}, "Ir": 0.31}, "net_spin_moment_μB_per_formula_unit": 4.48}, "without_it_on_the_same_k_points": {"sizes_of_spin_moments_μB": {"Ni": {"from": 0.68, "to": 0.82}, "Ir": 0.34}, "net_spin_moment_μB_per_formula_unit": 4.72}, "list_of_orders": [{"order": "parallel spins", "energy_meV_per_magnetic_atom": 0}, {"order": "spins opposed in all of the Ni2–Ni2 pairs at 2.64 Å, none of the Ni1–Ni1 pairs at 3.72 Å and all at 5.77 Å (0.5 μB on Ni and 0.1 μB on Ir)", "energy_meV_per_magnetic_atom": 25}, {"order": "parallel spins on Ni1 (0.4 μB on only 1/5 of the Ni and no moment on Ir)", "energy_meV_per_magnetic_atom": 35}]}, "structure": {"cell": {"a": 7.732, "c": 3.716}, "sites": [["Ni", "2a", 0, 0, 0], ["Ni", "8h", 0.3354, 0.3354, 0], ["Ir", "8i", 0.3282, 0, 0]], "relaxed_in": "r²SCAN", "starting_structure": "a calculated one from the Alexandria database"}, "ground_state": {"method": "r²SCAN", "program": "dft", "energy_above_hull_meV_per_atom": 75}, "notes_on_the_results": {"notes": ["By their coarse meshes of k-points, the list's energies can be several meV off.", "The polarisation is averaged over about 0.1 eV, and is negative since it favours the minority spin.", "Another structure of this formula, one from Alexandria in space group I4/mmm too but with its atoms arranged differently, lies 41 meV per atom below the crystal.", "This is the lowest state found from 11 collinear starts. The list's distances and energies, per Ni, are from rougher runs with fewer k-points, on the structure relaxed from parallel spins. With the two compared states relaxed and with the full k-points, the best other state lies 25 meV per Ni higher. The list leaves out further states, from +35 up."]}}